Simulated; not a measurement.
{"formula": "C17H14BrMnN2O4S", "space_group": "P-1", "property": "magnetic ground state among collinear orders", "method": {"name": "r²SCAN+rVV10", "program": "dft", "known_error": "On insulators without a U in our tests, it told rightly whether a magnet has a net moment or is an antiferromagnet in 124 of 135, missed measured ordered moments by 0.4 μB on average, and gave an order to 9 of 22 that really have none. Its competing phases and elements may have used any of our builds. Put on one zero, their energies agreed within 0.13 meV per atom in nine of ten, but about one magnetic run in fifty ended in another state."}, "caution": "Some of these results are doubtful; see the notes after them.", "structure": {"cell": {"a": 7.406, "b": 7.467, "c": 17.453, "alpha": 86.64, "beta": 80.33, "gamma": 66.85}, "sites": [["N", "2i", 0.0471, 0.0211, 0.3387], ["N", "2i", 0.0718, 0.8313, 0.215], ["H", "2i", 0.0572, 0.4481, 0.7662], ["H", "2i", 0.0033, 0.2922, 0.1376], ["H", "2i", 0.1409, 0.6772, 0.5057], ["H", "2i", 0.1468, 0.1347, 0.5413], ["H", "2i", 0.1594, 0.3352, 0.483], ["H", "2i", 0.1818, 0.9034, 0.9328], ["H", "2i", 0.2356, 0.0455, 0.7787], ["H", "2i", 0.1957, 0.2954, 0.0071], ["H", "2i", 0.3137, 0.5556, 0.9706], ["H", "2i", 0.3499, 0.0198, 0.9364], ["H", "2i", 0.3808, 0.1302, 0.4927], ["H", "2i", 0.4439, 0.7886, 0.6752], ["H", "2i", 0.443, 0.7637, 0.9307], ["H", "2i", 0.4557, 0.6151, 0.5556], ["Mn", "2i", 0.2922, 0.8073, 0.276], ["C", "2i", 0.0402, 0.1204, 0.4013], ["C", "2i", 0.0211, 0.5523, 0.1755], ["C", "2i", 0.058, 0.4065, 0.1222], ["C", "2i", 0.1054, 0.0555, 0.755], ["C", "2i", 0.1267, 0.9431, 0.6874], ["C", "2i", 0.0951, 0.697, 0.1563], ["C", "2i", 0.1398, 0.7491, 0.558], ["C", "2i", 0.1667, 0.4076, 0.0495], ["C", "2i", 0.2003, 0.7023, 0.0817], ["C", "2i", 0.224, 0.1774, 0.4893], ["C", "2i", 0.2348, 0.5552, 0.0287], ["C", "2i", 0.3098, 0.8132, 0.6517], ["C", "2i", 0.3147, 0.7165, 0.5853], ["C", "2i", 0.3161, 0.8926, 0.9542], ["C", "2i", 0.37, 0.9868, 0.2287], ["C", "2i", 0.4668, 0.7673, 0.3409], ["C", "2i", 0.475, 0.6115, 0.2167], ["O", "2i", 0.2167, 0.0826, 0.4215], ["O", "2i", 0.407, 0.5182, 0.8197], ["O", "2i", 0.4117, 0.2666, 0.6206], ["O", "2i", 0.4276, 0.1045, 0.2034], ["S", "2i", 0.2741, 0.8983, 0.0589], ["Br", "2i", 0.1882, 0.5574, 0.3549]], "relaxed_in": "r²SCAN+rVV10", "starting_structure": "a measured one from the Crystallography Open Database"}, "values": {"magnetic_order": "none", "kind_of_order_is_decided_in_this_method": true, "net_moment_μB_per_formula_unit": 0.0}, "ground_state": {"method": "r²SCAN+rVV10", "program": "dft", "energy_above_hull_meV_per_atom": 274}, "notes_on_the_results": {"notes": ["Its volume ends 5% smaller than in the measured structure from which it began. The calculation leaves out thermal and zero-point expansion.", "No moments survive from a start with parallel spins.", "In our tests on crystals of molecules, so narrow a gap in r²SCAN+rVV10 was typically 25 to 40% narrower than HSE06's."]}}